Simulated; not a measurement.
{"material": "amorphous Si₆₈C₂₂O₁₀ at 2.239 g/cm³", "nominal_atomic_percent": {"C": 22.0, "O": 10.0, "Si": 68.0}, "how_its_cells_were_made": "Learned potentials (NEPs) cooled 6 melts of about 100 atoms (starting temperature 3000 to 3600 K) at 6.6 to 32 K/ps, at the stated density. Of several coolings of each, the amorphous one of lowest energy was annealed by the learned potential PET-MAD. The amorphous ones were 6 from the NEP fitted to PBEsol. VASP, in r²SCAN+rVV10 without spin, then relaxed each glass's atoms at 0 K. Springs hindered gas molecules from forming while it was hot, and O from bonding to C or H. The density is an input. So fast a quench leaves far more dangling bonds than a real film has, and the composition may really crystallise or unmix.", "cell": "Number 1 of 6. One cell's values scatter about the glass's.", "atoms_in_the_cell": {"C": 22, "O": 10, "Si": 68}, "structure": {"method": "A learned potential's quench, last relaxed in r²SCAN+rVV10 by our DFT code.", "cubic_cell_side_angstrom": 12.007, "positions_angstrom": {"C": [[0.39, 10.67, 1.67], [3.67, 11.72, 1.75], [5.99, 8.5, 10.4], [4.91, 1.64, 11.91], [10.76, 0.19, 11.72], [0.91, 5.61, 11.89], [8.82, 8.22, 8.17], [6.6, 11.04, 0.19], [3.62, 9.79, 8.62], [1.78, 0.59, 3.58], [1.6, 1.56, 0.49], [7.74, 10.66, 8.85], [6.41, 11.73, 3.12], [8.12, 1.51, 0.91], [2.14, 2.93, 7.97], [10.76, 3.17, 0.18], [1.86, 7.49, 9.57], [9.22, 10.61, 1.9], [11.67, 2.11, 9.6], [11.73, 5.07, 2.76], [6.21, 8.32, 7.22], [8.85, 5.42, 7.83]], "O": [[11.01, 6.5, 7.12], [4.15, 10.97, 11.04], [11.36, 3.8, 7.36], [11.0, 6.82, 9.77], [0.69, 4.88, 9.27], [9.13, 6.17, 3.52], [10.21, 4.58, 5.21], [10.57, 1.15, 2.29], [10.32, 6.09, 0.57], [9.41, 3.53, 2.82]], "Si": [[6.46, 0.12, 8.67], [9.98, 2.88, 10.31], [1.44, 7.08, 0.94], [0.09, 9.61, 3.28], [10.74, 11.68, 1.49], [8.26, 4.03, 8.96], [3.2, 2.23, 11.47], [0.45, 3.45, 8.57], [9.69, 9.63, 3.59], [0.67, 1.78, 4.63], [1.08, 11.21, 4.69], [5.82, 1.63, 3.31], [0.32, 7.01, 2.98], [9.29, 10.03, 7.82], [6.39, 2.47, 0.57], [6.1, 7.54, 3.98], [3.95, 10.36, 5.1], [2.19, 2.93, 1.82], [10.69, 7.59, 1.18], [6.37, 4.38, 10.54], [7.1, 8.9, 8.81], [8.39, 7.49, 4.25], [10.83, 10.47, 10.94], [10.38, 4.98, 6.78], [0.96, 3.87, 3.58], [9.66, 2.41, 1.63], [11.57, 10.41, 8.71], [5.34, 8.43, 1.92], [7.47, 11.56, 10.57], [2.46, 8.37, 11.16], [4.32, 8.25, 7.55], [4.14, 11.67, 8.36], [6.73, 9.15, 0.1], [2.52, 4.86, 5.22], [6.04, 1.45, 5.71], [1.78, 11.99, 1.71], [1.82, 1.54, 6.73], [0.47, 9.38, 0.23], [4.72, 10.62, 2.84], [7.9, 7.18, 6.83], [9.18, 9.32, 0.44], [11.44, 4.85, 0.81], [1.73, 6.86, 4.86], [10.07, 4.83, 3.6], [5.23, 6.65, 10.57], [7.06, 11.46, 4.94], [6.07, 9.33, 5.55], [6.92, 2.26, 7.77], [7.63, 11.72, 1.64], [5.1, 3.33, 8.77], [3.93, 6.8, 0.58], [3.9, 0.44, 6.2], [3.51, 1.27, 2.94], [1.75, 9.08, 8.37], [4.31, 9.51, 10.33], [3.44, 6.5, 8.88], [3.27, 1.87, 9.19], [0.54, 6.24, 10.1], [2.51, 8.66, 6.09], [11.23, 0.37, 5.89], [12.0, 0.67, 8.19], [11.95, 1.71, 11.53], [2.65, 4.64, 0.2], [9.06, 0.99, 11.29], [4.84, 11.86, 0.23], [10.0, 6.82, 8.45], [3.29, 4.4, 7.55], [9.31, 10.98, 5.54]]}}, "density": {"method": "It's an input.", "g_per_cm3": 2.24}, "pressure": {"method": "The static pressure at that density, in r²SCAN+rVV10 by our DFT code.", "known_error": "It was within 1.5 GPa of VASP's in 19 films. It depends on the quench, and isn't a prediction of a deposited film's stress.", "gpa": -6.7}, "thermal_conductivity": {"method": "Calculated by the harmonic theory of Allen and Feldman, in r²SCAN+rVV10 without spin, by our plane-wave PAW DFT code. That relaxed the cell's atoms again at its volume, to 0.003 eV/Å, and found its force constants by perturbation theory, at 500 eV and the k-point (¼, ¼, ¼). They were interpolated to 4×4×4 wavevectors. The long-ranged forces of the Born charges are left out in this cell, where the filled and empty levels at that k-point, which may be a defect's, lie within 0.5 eV, and the levels there are smeared by 0.05 eV. A mode's diffusivity sums its couplings to the others by the heat flux, and we gave that sum's delta function a Gaussian's standard deviation of 1.2 meV, which is four spacings of the lower half of the modes. The modes have Bose–Einstein statistics, and the structure is frozen at every temperature. Anharmonicity, the long free paths of sound waves, any electrons' heat and a film's interfaces are left out.", "known_error": "It failed its check, and can read far too low. For 17 films of silicon nitride, silicon and carbon at room temperature, it gave a median 0.7 of the measured value, and 0.4 to 1.0 for eight in ten. It told them apart no better than one constant does. Hydrogenated silicon came out at a third of the measured value, and a bulk diamond-like carbon at under a tenth. Three carbon films read 0.8 to 1.5 at room temperature, and 0.4 to 0.9 at 100 K.", "cautions": ["Some of these results are doubtful; see the notes after them."], "at_300_k_w_per_m_k": 0.677, "along_x_y_and_z_at_300_k_w_per_m_k": [0.68, 0.675, 0.678], "by_temperature_w_per_m_k": {"100 K": 0.366, "150 K": 0.507, "200 K": 0.592, "250 K": 0.644, "300 K": 0.677, "400 K": 0.716, "500 K": 0.736, "600 K": 0.747}, "notes_on_the_results": {"cautions": ["In this cell, halving or doubling the Gaussian changes the value at 100 K by 11%."]}}, "notes_on_the_results": {"remarks": ["The cells that count have small voids, as 2% of their volume lies over 2.5 Å from any atom."]}, "run_times": ["r²SCAN+rVV10 relaxation, perturbation theory and Allen–Feldman sums in our DFT code (100 atoms): 476 s on 16 vCPUs (AMD EPYC)."]}